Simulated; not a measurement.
{"material": "amorphous Lu₀.₉Si₀.₁O₁.₅₅ on Ge", "family": "amorphous insulators on silicon, germanium and other cubic channels", "design": {"channel": "Ge", "host": "Lu", "guest": "Si", "share": 0.1, "nitrogen": 0}, "what": "one cell of amorphous Lu₀.₉Si₀.₁O₁.₅₅", "formula": "Lu36O62Si4", "method": "Quenched from the melt with the learned potential PET-MAD, which also gave the vibrations, and relaxed with its cell in r²SCAN (our DFT code). The gap with vibrations is from one snapshot, so its difference from the gap at rest is noisy. A gap is at Γ. It passes over one filled level for every 20 anions, and up to as many empty ones that are spread over fewer than ten atoms. The optical permittivity is from r²SCAN in VASP.", "check_against_measurements": {"summary": "This method failed its check, against internal photoemission from one group on 12 channels and photoemission from seven groups on silicon. Between channels, a change in the insulator's conduction edge over the channel's valence edge was 0.68 eV off (root mean square), where 0.5 was allowed and predicting no change gives 0.70. A change of insulator was 0.69 eV off for electrons, against 0.64, and 0.87 for holes, against 0.92. Without silica, both were about twice as far off as predicting no change. Against internal photoemission, the conduction edges of insulators other than silica lay 0.5 eV too low on silicon, on average, and 0.5 eV too high on germanium. Barriers for holes were 0.7 eV too high on average, and Al₂O₃'s and HfO₂'s on silicon 0.9 to 2.3 eV too high. Nine of the alloy channels weren't compared, SiGe among them. The channel's gap, which the barrier for electrons subtracts, is unchecked, as are the density, the permittivity and the bonds.", "properties": {}}, "caveats": ["By our own rule, a cell is partly crystallised if its cations' strongest Bragg peak is over half a perfect crystal's. Glassy ones have 0.15 to 0.4 of it, and some lie between.", "The hybrid's gaps of these glasses can miss those of real films by about 2 eV either way. Silica's is 9.9 eV against a measured 8.9 (Afanas'ev and Stesmans, 2000)."], "quench_ps": 14.4, "partly_crystallised": false, "density_g_cm3": 8.754, "optical_permittivity_zz": 3.574, "gap_ev": {"r2scan": 3.899, "hse06": 5.032, "dielectric_dependent_pbe0": 6.046, "dielectric_dependent_pbe0_with_vibrations": 5.857}, "cations": {"Lu": {"anions_around": 6.444, "median_bond_angstrom": 2.253}, "Si": {"anions_around": 4.0, "median_bond_angstrom": 1.632}}, "largest_force_left_ev_angstrom": 0.038, "structure_from_learned_potential": {"lattice_angstrom": [[11.193, 0.0, 0.0], [0.0, 11.193, 0.0], [0.0, 0.0, 11.193]], "sites_fractional": [["Si", 0.1362, 0.9767, 0.8719], ["O", 0.7034, 0.6397, 0.1046], ["Lu", 0.4301, 0.3945, 0.6428], ["O", 0.778, 0.5101, 0.4537], ["Lu", 0.5958, 0.8965, 0.6949], ["O", 0.0522, 0.874, 0.8113], ["O", 0.1172, 0.4639, 0.9619], ["O", 0.2591, 0.4239, 0.2761], ["O", 0.0231, 0.8264, 0.1129], ["Lu", 0.3799, 0.7345, 0.4832], ["Lu", 0.0991, 0.5046, 0.7679], ["Lu", 0.5654, 0.2761, 0.0924], ["O", 0.301, 0.2715, 0.5111], ["O", 0.9174, 0.9013, 0.6144], ["Lu", 0.6073, 0.6124, 0.7076], ["O", 0.3948, 0.5102, 0.5029], ["O", 0.0899, 0.1094, 0.5172], ["Lu", 0.5882, 0.9088, 0.9783], ["Lu", 0.8671, 0.7959, 0.7764], ["O", 0.4766, 0.0926, 0.0669], ["O", 0.9072, 0.2822, 0.9927], ["O", 0.8546, 0.7191, 0.2857], ["Lu", 0.5691, 0.5816, 0.9887], ["Si", 0.5549, 0.9995, 0.4645], ["Lu", 0.0561, 0.7263, 0.3173], ["O", 0.0525, 0.0557, 0.9655], ["Lu", 0.2156, 0.9861, 0.4315], ["Lu", 0.1128, 0.7211, 0.9765], ["O", 0.415, 0.0669, 0.4659], ["O", 0.8982, 0.4168, 0.7783], ["O", 0.7114, 0.5559, 0.8505], ["O", 0.0391, 0.5136, 0.3587], ["O", 0.5417, 0.8593, 0.4898], ["O", 0.972, 0.7105, 0.4872], ["Lu", 0.8405, 0.7726, 0.1034], ["Lu", 0.8849, 0.2737, 0.1859], ["O", 0.6363, 0.0471, 0.5726], ["Lu", 0.7595, 0.5478, 0.2632], ["Lu", 0.7559, 0.0456, 0.2494], ["Lu", 0.0989, 0.7764, 0.6233], ["Lu", 0.353, 0.7128, 0.1757], ["O", 0.9773, 0.6355, 0.6988], ["Lu", 0.8107, 0.7976, 0.4787], ["O", 0.897, 0.4702, 0.1569], ["O", 0.5653, 0.7443, 0.8794], ["Lu", 0.9445, 0.5297, 0.533], ["Lu", 0.2695, 0.2529, 0.1875], ["Lu", 0.087, 0.2573, 0.9538], ["Lu", 0.3701, 0.7645, 0.8369], ["O", 0.6749, 0.4048, 0.0068], ["O", 0.4588, 0.732, 0.6686], ["O", 0.9245, 0.6782, 0.949], ["O", 0.4777, 0.495, 0.8155], ["O", 0.6389, 0.3935, 0.2836], ["O", 0.246, 0.0723, 0.2391], ["O", 0.7451, 0.9335, 0.0884], ["O", 0.3627, 0.6355, 0.9894], ["O", 0.6241, 0.4269, 0.6436], ["O", 0.427, 0.2394, 0.3009], ["O", 0.8167, 0.2063, 0.3615], ["O", 0.2631, 0.367, 0.7602], ["O", 0.7244, 0.1794, 0.1076], ["Lu", 0.3842, 0.1167, 0.9018], ["Lu", 0.161, 0.2256, 0.6468], ["O", 0.7233, 0.753, 0.6496], ["Lu", 0.9019, 0.0774, 0.5169], ["O", 0.8561, 0.2615, 0.5965], ["O", 0.7419, 0.9335, 0.8436], ["Si", 0.8852, 0.2769, 0.7386], ["Si", 0.4159, 0.2126, 0.4427], ["O", 0.276, 0.2527, 0.9999], ["O", 0.1655, 0.6523, 0.159], ["O", 0.9239, 0.0857, 0.1607], ["O", 0.462, 0.6375, 0.3038], ["O", 0.4416, 0.4278, 0.1048], ["O", 0.2559, 0.871, 0.5725], ["O", 0.4686, 0.9582, 0.8286], ["O", 0.0841, 0.2821, 0.1583], ["O", 0.3253, 0.8488, 0.3192], ["O", 0.5257, 0.2747, 0.5086], ["Lu", 0.8518, 0.489, 0.9628], ["Lu", 0.2078, 0.4756, 0.4526], ["O", 0.201, 0.6669, 0.7928], ["O", 0.0147, 0.2185, 0.7697], ["O", 0.2317, 0.8921, 0.9479], ["O", 0.8173, 0.9594, 0.3988], ["Lu", 0.4224, 0.989, 0.2211], ["O", 0.7764, 0.2099, 0.8097], ["Lu", 0.0805, 0.9938, 0.167], ["Lu", 0.8345, 0.0942, 0.971], ["Lu", 0.4576, 0.4549, 0.3049], ["Lu", 0.649, 0.3591, 0.8224], ["O", 0.5003, 0.2612, 0.884], ["O", 0.0923, 0.4129, 0.5942], ["O", 0.2122, 0.0787, 0.797], ["O", 0.0718, 0.9127, 0.3413], ["Lu", 0.0929, 0.4771, 0.1791], ["O", 0.5806, 0.0279, 0.3248], ["O", 0.1967, 0.662, 0.4745], ["Lu", 0.3351, 0.4375, 0.935], ["Lu", 0.709, 0.3309, 0.4717], ["O", 0.4634, 0.8473, 0.1061]]}, "structure_after_r2scan": {"lattice_angstrom": [[11.495, -0.026, 0.123], [-0.026, 10.987, -0.051], [0.123, -0.051, 11.121]], "sites_fractional": [["Si", 0.1352, 0.975, 0.8693], ["O", 0.7146, 0.618, 0.0964], ["Lu", 0.4218, 0.3844, 0.6533], ["O", 0.7783, 0.5131, 0.4587], ["Lu", 0.5968, 0.8969, 0.6956], ["O", 0.0574, 0.8717, 0.802], ["O", 0.113, 0.4679, 0.9706], ["O", 0.2589, 0.4262, 0.2801], ["O", 0.0117, 0.8212, 0.1191], ["Lu", 0.3756, 0.7411, 0.4916], ["Lu", 0.1004, 0.5069, 0.7694], ["Lu", 0.5784, 0.2766, 0.1338], ["O", 0.2995, 0.2556, 0.5088], ["O", 0.9122, 0.9051, 0.6154], ["Lu", 0.604, 0.6095, 0.7139], ["O", 0.3826, 0.5145, 0.5085], ["O", 0.0839, 0.1066, 0.5161], ["Lu", 0.5888, 0.9151, 0.9788], ["Lu", 0.8679, 0.7983, 0.7761], ["O", 0.4898, 0.1098, 0.052], ["O", 0.9133, 0.2812, 0.9975], ["O", 0.8393, 0.7229, 0.2839], ["Lu", 0.5672, 0.5684, 0.9949], ["Si", 0.5598, 0.9963, 0.462], ["Lu", 0.0427, 0.7277, 0.3077], ["O", 0.0495, 0.0543, 0.9623], ["Lu", 0.2233, 0.9965, 0.4259], ["Lu", 0.1048, 0.7154, 0.9784], ["O", 0.426, 0.0629, 0.4698], ["O", 0.9161, 0.4239, 0.7861], ["O", 0.7062, 0.5378, 0.848], ["O", 0.0362, 0.5122, 0.3609], ["O", 0.551, 0.8537, 0.4924], ["O", 0.9598, 0.7117, 0.4795], ["Lu", 0.8339, 0.7693, 0.0982], ["Lu", 0.9022, 0.268, 0.1946], ["O", 0.6413, 0.0492, 0.5668], ["Lu", 0.7624, 0.5437, 0.2668], ["Lu", 0.7631, 0.0417, 0.2539], ["Lu", 0.0842, 0.7989, 0.5995], ["Lu", 0.3504, 0.7212, 0.1847], ["O", 0.9989, 0.6474, 0.6923], ["Lu", 0.8009, 0.7963, 0.478], ["O", 0.9004, 0.4668, 0.1627], ["O", 0.5701, 0.7398, 0.8877], ["Lu", 0.9431, 0.5273, 0.536], ["Lu", 0.2833, 0.2619, 0.1729], ["Lu", 0.091, 0.2591, 0.949], ["Lu", 0.3773, 0.7639, 0.8551], ["O", 0.656, 0.3845, 0.0017], ["O", 0.4589, 0.7362, 0.6774], ["O", 0.9203, 0.6752, 0.9428], ["O", 0.4716, 0.4887, 0.8234], ["O", 0.6314, 0.3977, 0.2902], ["O", 0.2506, 0.0753, 0.2265], ["O", 0.7428, 0.9337, 0.0886], ["O", 0.3821, 0.6342, 0.0098], ["O", 0.6172, 0.4257, 0.6426], ["O", 0.4282, 0.225, 0.2951], ["O", 0.8173, 0.2095, 0.3672], ["O", 0.2493, 0.3718, 0.7607], ["O", 0.7378, 0.1835, 0.1203], ["Lu", 0.3857, 0.1225, 0.8844], ["Lu", 0.1579, 0.2244, 0.6457], ["O", 0.7246, 0.7498, 0.6564], ["Lu", 0.9003, 0.0846, 0.5216], ["O", 0.8532, 0.2776, 0.6011], ["O", 0.7441, 0.9381, 0.8442], ["Si", 0.8882, 0.2846, 0.7429], ["Si", 0.4175, 0.2087, 0.4406], ["O", 0.2779, 0.2584, 0.9834], ["O", 0.1666, 0.6554, 0.1586], ["O", 0.9308, 0.0779, 0.1654], ["O", 0.4599, 0.6411, 0.3048], ["O", 0.4328, 0.4077, 0.1099], ["O", 0.2532, 0.88, 0.57], ["O", 0.4691, 0.9534, 0.8315], ["O", 0.0952, 0.2778, 0.1542], ["O", 0.3438, 0.8643, 0.3265], ["O", 0.5184, 0.2907, 0.4931], ["Lu", 0.8397, 0.4809, 0.9674], ["Lu", 0.203, 0.4846, 0.4549], ["O", 0.223, 0.6423, 0.8325], ["O", 0.0084, 0.2111, 0.7655], ["O", 0.2204, 0.8907, 0.954], ["O", 0.8314, 0.9594, 0.4], ["Lu", 0.4267, 0.0037, 0.2162], ["O", 0.7802, 0.2184, 0.8158], ["Lu", 0.0876, 0.9918, 0.1603], ["Lu", 0.8381, 0.0968, 0.973], ["Lu", 0.451, 0.4583, 0.322], ["Lu", 0.6317, 0.3404, 0.8156], ["O", 0.4798, 0.2376, 0.776], ["O", 0.0904, 0.4105, 0.5925], ["O", 0.2116, 0.0787, 0.7958], ["O", 0.0894, 0.9083, 0.3382], ["Lu", 0.0955, 0.4745, 0.1806], ["O", 0.5871, 0.0227, 0.3206], ["O", 0.1915, 0.6744, 0.4622], ["Lu", 0.3187, 0.4594, 0.9369], ["Lu", 0.7038, 0.3352, 0.4794], ["O", 0.4534, 0.8578, 0.0974]]}, "run_times": ["r²SCAN and HSE06 on the channel's crystal in our DFT code (8 atoms): 44 s on 16 vCPUs (Intel Xeon).", "melt, quench and vibrations of the glass with PET-MAD, 6 runs (102 atoms): 2,100 to 2,197 s each on 4 vCPUs (AMD EPYC).", "r²SCAN relaxation of the glass in our DFT code, 6 runs (102 atoms): 210 to 1,377 s each on 16 vCPUs (AMD EPYC, Intel Xeon).", "levels of the glass in our DFT code, once with HSE06 and twice with dielectric-dependent PBE0, 6 runs (102 atoms): 785 to 1,165 s each on 16 vCPUs (AMD EPYC, Intel Xeon).", "melt and quench of the insulator on the channel with PET-MAD, 10 runs (229 atoms): 571 to 1,456 s each on 16 vCPUs (AMD EPYC, Intel Xeon).", "r²SCAN relaxation of the stack in our DFT code, 10 runs (229 atoms): 419 to 1,132 s each on 16 vCPUs (Intel Xeon)."]}